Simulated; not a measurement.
{"formula": "CsAuBr3", "space_group": "I4/mmm", "property": "relaxed structure and ground state", "method": {"name": "optB88-vdW", "program": "VASP 6.6.1", "in_general": "The crystal is relaxed with density functional theory in VASP, a plane-wave PAW code, using optB88-vdW, a nonlocal van der Waals functional, with spin. DFT starts from a learned potential's guess (PET-MAD or PET-OMat) where that lies near the starting structure, and from the starting structure too where the guess goes far. A few collinear magnetic orders are tried wherever a moment survives, and the relaxation keeps the starting symmetry unless such an order lowers it. All this is at 0 K, for perfectly ordered crystals, without zero-point energy, spin–orbit coupling or a Hubbard U. VASP gives the energies, forces and stresses, and our own optimiser moves the atoms and the cell, with the stress corrected for the finite cutoff."}, "values": {"volume_Å3_per_atom": 34.15, "density_g_per_cm3": 5.54, "formation_energy_eV_per_atom": -0.95, "band_gap_eV": 0.31, "least_direct_gap_eV": 0.35, "magnetic_order": "none"}, "structure": {"cell": {"a": 7.751, "c": 11.367}, "sites": [["Cs", "4d", 0, 0.5, 0.25], ["Au", "2a", 0, 0, 0], ["Au", "2b", 0, 0, 0.5], ["Br", "4e", 0, 0, 0.2182], ["Br", "8h", 0.2695, 0.2695, 0]], "relaxed_in": "optB88-vdW", "starting_structure": "a calculated one from the Materials Project", "before_relaxation": {"space_group": "I4/mmm", "cell": {"a": 7.81, "c": 11.461}, "sites": [["Cs", "4d", 0, 0.5, 0.25], ["Au", "2a", 0, 0, 0], ["Au", "2b", 0, 0, 0.5], ["Br", "4e", 0, 0, 0.2131], ["Br", "8h", 0.2746, 0.2746, 0]]}}, "notes_on_the_results": {"notes": ["Relaxed CsAuBr₃: space group I4/mmm, 10 atoms in the primitive cell, 34.15 Å³ per atom, 5.54 g/cm³", "Neighbours: Cs has 12 Br (4 at 3.89 and 8 at 3.95 Å) [CsBr₁₂ cuboctahedron]. Au1 has 6 Br (2 at 2.48 and 4 at 2.95 Å, the nearest two 180° apart). Au2 has 6 Br (4 at 2.53 and 2 at 3.20 Å) [AuBr₄ square]. Br1 has 2 Au at 2.48 and 3.20 Å (180° apart) and 4 Cs at 3.89 Å. Br2 has 2 Au at 2.53 and 2.95 Å (180° apart) and 4 Cs at 3.95 Å.", "Formation energy: −0.950 eV per atom, from bcc Cs (space group Im-3m), fcc Au (space group Fm-3m) and solid Br₂ (space group Cmce).", "Magnetism: no moments survive from a start with parallel spins.", "Band gap (optB88-vdW): 0.31 eV, indirect, from a point near k = (0.4, 0, 0) to a point near k = (0.49, 0, 0.08). At their nearest, the two edges' k-points lie 0.09 Å⁻¹ apart. The least direct gap is 0.35 eV, at a point near k = (0.45, 0, 0.04). Here k is in the reciprocal axes of the conventional cell."]}, "run_times": {"this_calculation": ["VASP, optB88-vdW single point, 3 runs (10 atoms): from 52 s (16 k-points, spin-polarised, light settings) to 80 s (4×4×4 k-mesh) on 16 vCPUs, summing to 3.4 min.", "The learned potential PET-OMat, finite-difference Hessian to precondition DFT's relaxation (10 atoms): 12 s on 4 vCPUs (AMD EPYC).", "VASP, optB88-vdW relaxation (10 atoms, 3×3×3 k-mesh, 4 steps): 3.3 min on 16 vCPUs (AMD EPYC).", "VASP, optB88-vdW single point with band energies (10 atoms, 75 k-points, bands at 137 k-points): 4.7 min on 16 vCPUs (Intel Xeon).", "Together these used 3.1 vCPU-hours."]}}